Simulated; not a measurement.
{"formula": "NbVPd2", "space_group": "P4/mmm", "property": "magnetic ground state among collinear orders", "method": {"name": "r²SCAN", "program": "dft", "known_error": "On metals of V to Ni other than oxides and halides in our tests, it told rightly whether a magnet has a net moment or is an antiferromagnet in 82 of 96, made strong magnets' net moments 14% too large on average, and gave moments to 13 of 22 that have no magnetic order. Its competing phases and elements may have used any of our builds. Put on one zero, their energies agreed within 0.13 meV per atom in nine of ten, but about one magnetic run in fifty ended in another state."}, "notes": ["The moments are spins alone, and a site's is that within a sphere whose radius is about 0.4 of its atom's shortest bond.", "Plain r²SCAN's moments in the antiferromagnetic metals that we tested were about right where the measured ones are large, but 1 to 2 μB too high where those are about 2 μB or less. Plain r²SCAN also gives moments, small or large, to many metals that have no magnetic order."], "caution": "Some of these results are doubtful; see the notes after them.", "structure": {"cell": {"a": 2.776, "c": 7.931}, "sites": [["Nb", "1a", 0, 0, 0], ["V", "1b", 0, 0, 0.5], ["Pd", "2h", 0.5, 0.5, 0.2616]], "relaxed_in": "r²SCAN", "starting_structure": "a calculated one from the Alexandria database"}, "values": {"magnetic_order": "antiferromagnetic", "kind_of_order_is_decided_in_this_method": true, "net_moment_μB_per_formula_unit": 0.0, "site_moments_μB": {"V": [1.72, -1.72]}, "list_of_orders": [{"order": "the ground state's order (spins opposed in half of the V–V pairs at 2.78 Å and all at 7.93 Å)", "energy_meV_per_magnetic_atom": -125}, {"order": "spins opposed in 3/4 of the V–V pairs at 2.78 Å and none at 7.93 Å", "energy_meV_per_magnetic_atom": -125}, {"order": "spins opposed in half of the V–V pairs at 2.78 Å and none at 7.93 Å", "energy_meV_per_magnetic_atom": -121}, {"order": "spins opposed in all of the V–V pairs at 2.78 Å and none at 7.93 Å (1.4 μB on V)", "energy_meV_per_magnetic_atom": -113}, {"order": "parallel spins (1.3 μB on V)", "energy_meV_per_magnetic_atom": 0}]}, "ground_state": {"method": "r²SCAN", "program": "dft", "energy_above_hull_meV_per_atom": 83}, "notes_on_the_results": {"notes": ["By their coarse meshes of k-points, the list's energies can be several meV off.", "Spins are opposed in half of the V–V pairs at 2.78 Å and in all at 3.93 Å. The spins form alternating (101) layers, 2.6 Å apart. Only some starts reach its moments, and DFT often gives such a metal moments that the real one lacks, so this one's may not be real.", "This is the lowest state found from 17 collinear starts. The list's distances and energies, per V, are from rougher runs with fewer k-points, on one structure close to the final one. With the two compared states relaxed and with the full k-points, this state lies 96 meV per V below the state without moments. The list leaves out further states, from −112 up.", "In its magnetic order, a distortion strains the crystal by up to 0.4%, which is averaged out in the structure that is given."]}}